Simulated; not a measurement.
{"formula": "ZrS2", "space_group": "P6_3mc", "property": "band gap", "method": {"name": "HSE06, without phonons or spin–orbit coupling, but for the values that name the coupling", "program": "dft", "known_error": "In our tests on 150 semiconductors to which it gave 1 to 4 eV, HSE06 missed the measured gap by 0.3 eV on average, and was up to about 1 eV too narrow in ionic ones."}, "notes": ["HSE06's band edges were sought on its k-mesh, at points where the ground state's bands lie at or near their edges, and where its own levels pointed to a narrower gap. So a place that symmetry doesn't fix is usually taken from those bands, and is only rough.", "Coordinates of k are in the reciprocal axes of the conventional cell."], "structure": {"cell": {"a": 3.677, "c": 11.854}, "sites": [["Zr", "2b", "1/3", "2/3", 0], ["S", "2a", 0, 0, 0.1216], ["S", "2b", "1/3", "2/3", 0.3785]], "relaxed_in": "r²SCAN+rVV10", "starting_structure": "a calculated one from the Open Quantum Materials Database"}, "values": {"band_gap_eV": 1.78, "gap_type": "indirect", "valence_top_at": "near k = (0.08, 0.04, 0)", "conduction_bottom_at": "M", "least_direct_gap_eV": 2.42, "least_direct_gap_at": "Γ", "band_gap_with_spin_orbit_eV": 1.77}, "measured": ["Measured on ZrS2 (phase not stated): band gap 1.7 eV (bulk).", "Measured on ZrS2 (P-3m1): band gap 1.82 eV."], "ground_state": {"method": "r²SCAN+rVV10", "program": "dft", "energy_above_hull_meV_per_atom": 0, "band_gap_eV": 1.28, "magnetic_order": "none"}, "notes_on_the_results": {"notes": ["The gap with spin–orbit coupling is HSE06's, less the 0.01 eV that the coupling takes from the gap in r²SCAN on this structure.", "The remaining notes are on the crystal's structure and ground state.", "The crystal's relaxation began in space group Cmc2_1 with 6 atoms in the primitive cell, and ended within 0.03 Å of the higher symmetry of space group P6_3mc."]}, "run_times": {"this_property": ["HSE06 single point with band energies (6 atoms, 128 k-points, bands at 3 k-points): 23 s on 16 vCPUs (AMD EPYC).", "r²SCAN single point, 2 runs (6 atoms): 6 s (72 k-points) and 10 s (300 k-points) on 4 vCPUs (AMD EPYC).", "r²SCAN single point with band energies, 3 runs (6 atoms, 72 k-points): from 7 s (bands at 27 k-points) to 15 s (bands at 103 k-points) on 4 vCPUs (AMD EPYC), summing to 30 s.", "r²SCAN+SOC single point with band energies (6 atoms, 72 k-points, with a search for the band edges over many further k-points): 19 s on 16 vCPUs (AMD EPYC).", "Together these used 14 vCPU-minutes.", "Of these, the runs added for a study of the band edges with spin–orbit coupling (methods run: r²SCAN, r²SCAN+SOC) used 8.1 vCPU-minutes.", "A calculation may also rest on runs that weren't added for it."]}}